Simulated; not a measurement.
{"formula": "VRuRh4", "space_group": "Cmmm", "property": "optical response and colour of a metal", "method": {"name": "r²SCAN", "program": "dft", "known_error": "In our tests on 21 metals, its reflectance near 633 nm missed the measured one by 4 percentage points in the median, but by 19 to 28 in copper, TiN and AuAl₂, and in an earlier test by 38 in VN."}, "notes": ["The spectrum is that of independent particles, without local fields or spin–orbit coupling. The free electrons' damping isn't calculated, but taken as 0.1 eV. The transitions between bands are smeared by 0.1 eV, and their lifetimes, which would smooth peaks and dips, are left out.", "A reflectance is a flat surface's at normal incidence, and the colour is that of its mirror reflection in daylight. They and ε are means over polarisations. The film is free-standing and has that mean ε, and the sunlight is AM1.5G. The sphere is far smaller than the wavelength, and a value for a range is a mean over photon energy.", "The lowest plasmon is taken as the first energy at which ε₁ rises through zero with an ε₂ under 2, or under 5 if that zero is sharp. The strongest peak of energy loss can lie far higher. Over 8 eV ε₁ often grazes zero, so the plasmon can be many eV wide, and another zero could have counted. Its energy hasn't been tested against measurement."], "structure": {"cell": {"a": 3.776, "b": 11.371, "c": 3.782}, "sites": [["V", "2a", 0, 0, 0], ["Ru", "2c", 0.5, 0, 0.5], ["Rh", "4i", 0, 0.3384, 0], ["Rh", "4j", 0, 0.1625, 0.5]], "relaxed_in": "r²SCAN", "starting_structure": "a calculated one from the Alexandria database"}, "values": {"unscreened_plasma_energy_of_free_electrons_eV": 5.95, "least_unscreened_plasma_energy_over_polarisations_eV": 5.31, "polarisation_of_plasmon_and_onset": "along a", "lowest_plasmon_eV": 9.5, "interband_onset_eV": null, "reflectance_percent": {"450 nm": 76, "550 nm": 76, "633 nm": 77, "650 nm": 77}, "permittivity_at_633_nm": {"ε1": -29, "ε2": 44}, "interband_ε2": {"0.5 eV": 154, "0.75 eV": 105, "1 eV": 92, "1.25 eV": 90, "1.5 eV": 72, "2 eV": 43, "3 eV": 20, "5 eV": 5.3}, "plasmonic_quality_−ε1/ε2_at_633_nm": 0.64, "colour_CIELAB": {"L*": 90, "a*": 0, "b*": 0, "C*": 1}, "sunlight_absorbed_by_an_opaque_piece_percent": 22, "daylight_through_a_10_nm_film_percent": 8, "width_of_hyperbolic_range_eV": 0.0, "absorption_of_a_small_sphere_in_water_um2_per_um3": {"400 to 700 nm": 6.1, "700 to 1350 nm": 1.7}, "mean_interband_ε2_from_800_to_2500_nm": 97}, "ground_state": {"method": "r²SCAN", "program": "dft", "energy_above_hull_meV_per_atom": 46, "magnetic_order": "none"}, "notes_on_the_results": {"notes": ["The free electrons' plasma energy is 5.95 eV (6.3 along a, 5.3 along b and 6.2 along c). The plasmon is given for light polarised along a, where the crystal conducts best. With the transitions between bands, the lowest plasmon lies at 9.50 eV, where that polarisation's ε₁ rises through zero and ε₂, with the free electrons' part, is 1.2.", "For light polarised along a, the ε₂ of the transitions between bands is already over 1 at 0.3 eV, the lowest energy that is looked at, so no onset is given. A clear window, in which it stays under 1 just above the plasmon, is looked for only where the plasmon lies under 5 eV.", "The absorption of a small sphere of it in water has no strong, clear peak between 0.5 and 5 eV, but rises to 60 μm² per μm³ by 5 eV. The sphere's plasmon needs ε₁ near −3.5 and a small ε₂."]}, "run_times": {"this_property": ["r²SCAN single point with independent-particle optics (6 atoms, 756 k-points, 378-point k-mesh for the optics, 106 bands, k·p interpolation between the k-points): 79 s on 4 vCPUs (AMD EPYC)."]}}